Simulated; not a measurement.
{"material": "4 layers of InSe, stacked as AbbA BccB AbbA BccB", "series": ["4 layers of InSe: the stacking changes", "InSe in alternating (ABA) stacking: the number of layers changes"], "method": "Plane-wave PAW DFT in VASP, with static nuclei and a dipole correction, for a free-standing stack. It's relaxed in r²SCAN+rVV10 at 380 eV and 9×9 k-points, and again in each of rev-vdW-DF2, optB86b-vdW and LDA, on that method's own lattice. The lattice is the lone layer's. HSE06-D3(BJ) gives single points on the r²SCAN+rVV10 structures, at 350 eV and 6×6 k-points. Levels are generalised Kohn–Sham ones, on the mesh and the lines of symmetry, or for HSE06 on its mesh and at the main method's edges and valleys. Spin–orbit coupling is left out unless it's named, and starts with spin were tried in r²SCAN+rVV10. Each layer's type of structure is assumed, and it may never have been made in that form. The stacking is chosen, and keeps its threefold symmetry. It needn't be the lowest. The FFT grids are set by hand, so that compared runs share them, and VASP warns wherever one is under its accurate size.", "definitions": "A stacking's letters are its planes' sites from the bottom, with capitals for the anions and a space between layers. Two layers are parallel if the sites run the same way from the first plane of each to its second. The binding energy is against the layers alone on the same lattice, per area of one interface, and a spacing is between the facing planes of atoms. The potential's step is the electrostatic potential in the vacuum above less that below, and so is positive where the dipole points up. An electron's vacuum level is that much higher below than above. The polarisation is the dipole per area, which is ε₀ times the step. The moved electrons are those that cross the middle of a gap as the layers are put together.", "known_errors": ["Against measurements, r²SCAN+rVV10's mean absolute error, as a share of their mean, is 16% for the steps of BN's and four dichalcogenides' parallel stacks of 2 to 6 layers (chiefly Wang et al., arXiv:2108.07659, and Cao et al., arXiv:2407.20303; 14 values, mostly too low; 18% in changes between like cases, with 13 of 16 the right way; mark met); 0.3% for hexagonal layers' lattice constants, against their bulk crystals' (11 values, mostly too high; 2.2% in changes between like cases, with 53 of 53 the right way; mark met); 1.6% for the distances between layers' middles, against their bulk crystals' (13 values, mostly too high; 3.4% in changes between like cases, with 67 of 67 the right way; mark met). The marks are our own, and were set beforehand.", "r²SCAN+rVV10's steps are 10% off measured ones in bilayers and 20% in thicker stacks, for BN and dichalcogenides. It puts MoS₂'s above those of WS₂, MoSe₂ and WSe₂, where the one study of all four puts it lowest.", "The LDA has no long-range dispersion. Its binding energies in an early sample of bilayers differ from r²SCAN+rVV10's by 34% (144 cases, mostly below, and 50% at worst).", "Band edges and gaps weren't checked against measurements. These methods' gaps, HSE06's included, are usually under a free layer's quasiparticle gap."], "layers": [{"layer": "InSe", "structure": "of GaSe's type", "r²SCAN+rVV10": {"own_lattice_constant_A": 4.005, "strain_percent": 0.0, "size_of_its_own_step_V": 0.0}}], "each_layer_against_the_one_below": ["parallel", "parallel", "parallel"], "lattice_constant_A": {"r²SCAN+rVV10": 4.005, "rev-vdW-DF2": 4.035, "optB86b-vdW": 4.022, "LDA": 3.951}, "binding_energy_meV_per_A2": {"r²SCAN+rVV10": 14.89, "LDA": 10.2}, "spacings_from_the_bottom_A": {"r²SCAN+rVV10": [3.125, 3.12, 3.126], "rev-vdW-DF2": [3.012, 3.008, 3.012], "optB86b-vdW": [3.012, 3.009, 3.013], "LDA": [2.866, 2.867, 2.868]}, "potential's_step_mV": {"r²SCAN+rVV10": -0.9, "rev-vdW-DF2": -7.7, "optB86b-vdW": -8.3, "LDA": -12.6, "HSE06-D3(BJ)": 0.3}, "methods_agree_on_its_sign": "too small to tell in some", "polarisation_pC_per_m": {"r²SCAN+rVV10": -0.008, "rev-vdW-DF2": -0.068, "optB86b-vdW": -0.073, "LDA": -0.112, "HSE06-D3(BJ)": 0.003}, "rise_of_the_mean_potential_at_the_atoms_from_each_layer_to_the_next_mV": {"r²SCAN+rVV10": [11.6, 2.7, -15.8], "rev-vdW-DF2": [10.3, 12.5, -30.6], "rev-vdW-DF2 with spin–orbit coupling": [10.2, 12.7, -30.7], "optB86b-vdW": [9.4, 12.1, -29.6], "LDA": [3.6, 19.7, -37.2], "HSE06": [13.1, 0.4, -13.2]}, "electrons_moved_up_across_each_gap_1e12_per_cm2": {"r²SCAN+rVV10": [0.22, -0.36, 0.45]}, "gap_eV": {"r²SCAN+rVV10": 1.173, "rev-vdW-DF2": 0.595, "rev-vdW-DF2 with spin–orbit coupling": 0.579, "optB86b-vdW": 0.67, "LDA": 0.67, "HSE06": 1.506}, "valence_and_conduction_edges_against_the_vacuum_above_eV": {"r²SCAN+rVV10": [-5.721, -4.548], "rev-vdW-DF2": [-5.631, -5.037], "rev-vdW-DF2 with spin–orbit coupling": [-5.607, -5.027], "optB86b-vdW": [-5.606, -4.935], "LDA": [-5.545, -4.875], "HSE06": [-5.927, -4.421]}, "their_places": {"r²SCAN+rVV10": ["0.11 of the way from Γ to K, with 15%, 34%, 36% and 15% on the layers from the bottom", "Γ, with 20%, 31%, 29% and 20% on the layers from the bottom"], "rev-vdW-DF2 with spin–orbit coupling": ["0.15 of the way from Γ to K, with 15%, 34%, 35% and 16% on the layers from the bottom", "Γ, with 23%, 28%, 26% and 23% on the layers from the bottom"], "HSE06": ["0.11 of the way from Γ to K, with 14%, 35%, 36% and 15% on the layers from the bottom", "Γ, with 19%, 32%, 30% and 19% on the layers from the bottom"]}, "r²SCAN+rVV10_structure": {"cell_A": [[3.4685, -2.0026, 0.0], [3.4685, 2.0026, 0.0], [0.0, 0.0, 45.0]], "fractional_positions": {"Se": "0.0000 0.0000 0.1583; 0.0000 0.0000 0.2771; 0.3333 0.3333 0.3465; 0.3333 0.3333 0.4653; 0.0000 0.0000 0.5346; 0.0000 0.0000 0.6535; 0.3333 0.3333 0.7229; 0.3333 0.3333 0.8418", "In": "0.3333 0.3333 0.1867; 0.3333 0.3333 0.2487; 0.6667 0.6667 0.3750; 0.6667 0.6667 0.4369; 0.3333 0.3333 0.5631; 0.3333 0.3333 0.6250; 0.6667 0.6667 0.7514; 0.6667 0.6667 0.8133"}}, "run_times": ["r²SCAN+rVV10 relaxation in VASP, 3 runs (4 atoms): 139 to 314 s each on 8 vCPUs (AMD EPYC, Intel Xeon).", "r²SCAN+rVV10 relaxation in VASP (16 atoms): 1,792 s on 16 vCPUs (AMD EPYC).", "r²SCAN+rVV10 single point and bands in VASP (16 atoms): 770 s on 32 vCPUs (AMD EPYC).", "rev-vdW-DF2 relaxation in VASP, 2 runs (4 atoms): 170 to 203 s each on 8 vCPUs (AMD EPYC).", "rev-vdW-DF2 relaxation in VASP (16 atoms): 550 s on 16 vCPUs (AMD EPYC).", "rev-vdW-DF2 single point and bands in VASP (16 atoms): 473 s on 16 vCPUs (AMD EPYC).", "rev-vdW-DF2 single point and bands with spin–orbit coupling in VASP (16 atoms): 2,005 s on 32 vCPUs (Intel Xeon).", "optB86b-vdW relaxation in VASP, 2 runs (4 atoms): 135 to 178 s each on 8 vCPUs (AMD EPYC).", "optB86b-vdW relaxation in VASP (16 atoms): 592 s on 16 vCPUs (AMD EPYC).", "optB86b-vdW single point and bands in VASP (16 atoms): 378 s on 16 vCPUs (Intel Xeon).", "LDA relaxation in VASP, 2 runs (4 atoms): 49 to 68 s each on 8 vCPUs (AMD EPYC).", "LDA relaxation in VASP (16 atoms): 419 s on 16 vCPUs (Intel Xeon).", "LDA single point and bands in VASP (16 atoms): 226 s on 16 vCPUs (Intel Xeon).", "r²SCAN+rVV10 single points with spin in VASP (16 atoms): 1,528 s on 16 vCPUs (AMD EPYC).", "r²SCAN+rVV10 single points of the layers, together and alone, in VASP (16 atoms): 574 s on 16 vCPUs (AMD EPYC).", "HSE06-D3(BJ) single point in VASP (16 atoms): 2,069 s on 32 vCPUs (AMD EPYC)."]}